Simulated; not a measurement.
{"fragment": "CCHCHCC", "formula": "C5H2", "face": "IrAl(110)", "about": "Part of a network of reactions for the thermal atomic layer deposition of IrAl on itself. The slab was cut from the crystal at rev-vdW-DF2's lattice (a = 3.006 Å), and is 6.5 Å thick, with its lowest 50% of atoms held and Al and Ir outermost. In rev-vdW-DF2 it had the lowest surface energy, by only 1 to 3%, of 8 endings of 5 low-index faces that aren't polar, each in its smallest cell, at chemical potentials midway between those of the film's equilibria with its two neighbouring solids. In rev-vdW-DF2's tests of this slab with Cl, CO and an adatom, a finer k-mesh than the energies' moved an energy of adsorption by up to 0.04 eV (2.2%), a wider cell (where the site was the same) by 0.02 eV (1.0%), and more held layers by 0.08 eV (4.1%), where the percentages are of those energies' mean size.", "method": "Plane-wave PAW DFT. rev-vdW-DF2 made the structures and vibrations, from starts that learned potentials proposed, and r²SCAN+rVV10, optB88-vdW and RPBE are single points on those structures. optB88-vdW is close kin to rev-vdW-DF2, so their agreement shows little, and RPBE has no dispersion, so it binds large fragments too weakly. A star marks what is adsorbed. Each fragment is alone in its cell on a clean face, where a film that grows is crowded and rough. Energies are electronic, with no zero-point energy unless they say so. The slab is Al32Ir32, with its lowest 32 atoms held, in a cell of 1.02 nm² by 22.5 Å, with a dipole correction. Its k-mesh is 2×2 shifted for structures and 3×3 for energies, which are extrapolated from a Gaussian smearing of 0.2 eV. Each energy had a search for lower electronic states. rev-vdW-DF2's also tested for a magnet, and the other methods have spin only where it found one. Free molecules and solids were relaxed in rev-vdW-DF2 too, in cells and meshes of their own, and each method has one cutoff for them and the slab. Atoms count as bonded within 1.22 times the sum of their covalent radii plus 0.1 Å, and hollows of different stacking aren't told apart. Wavenumbers are with the slab held still, so by the reduced mass the stretch of a bond to one of its atoms is too low, by up to about half where that atom is much the lighter.", "search": "The learned potential PET-MAD relaxed 112 starts, which were made by docking it at random sites. It then tried 96 changes to the lowest. Another learned potential relaxed 144 more starts. DFT relaxed 5 of the proposed structures.", "known_errors": ["Against 9 binding energies of H, O and small molecules on Ru, Rh and Ir, derived from measurements, the mean absolute error was 0.33 eV (29% of the mean size) in rev-vdW-DF2, 0.49 (43%) in r²SCAN+rVV10, 0.33 (29%) in optB88-vdW and 0.29 (25%) in RPBE. In rev-vdW-DF2, all of them were too strong. RPBE's error is mostly that of NH₃ and two alkanes, which it binds too weakly or not at all. In rev-vdW-DF2, 7 differences between them of over 0.2 eV (0.61 on average) were 25% off, and 100% had the right sign. So rev-vdW-DF2 missed our pass mark (0.2 eV and 25%, with differences under 50% off and 85% right in sign). Trends between faces are barely tested. No measured case had a halogen, a precursor or a large ligand, or was on Mo or a compound.", "A random 75 early fragments were searched again, about three times as hard and from another seed. In rev-vdW-DF2 that found a state over 0.1 eV lower (3% of a mean formation energy) in 6 of them, by at most 0.8 eV. The larger ones among them had had about 50 to 65 starts on PET-MAD, where later ones have 112."], "first_starts_that_became_something_else_on_PET-MAD": {"cyclo[CCCCHCH]*": 4, "cyclo[CCH(CC)CH]*": 3, "CCCHCC* + H*": 2, "CHCCHCC*": 2}, "formation_energy_eV": {"reaction": "5 CH4(g) → CCHCHCC* + 9 H2(g)", "rev-vdW-DF2": 6.95, "r²SCAN+rVV10": 7.7, "optB88-vdW": 6.99, "RPBE": 8.42, "range": "1.47 eV, 20% of their mean size (0.75 eV without RPBE)", "signs": "agree"}, "in_rev-vdW-DF2": {"bonded": "C to 1 Al and 2 Ir (×2); C to 1 Ir", "bonds_to_the_slab_Å": {"C1–Al(s)": [2.0], "C1–Ir(s)": [2.05, 2.34], "C2–Ir(s)": [2.12], "C7–Al(s)": [2.02], "C7–Ir(s)": [2.03, 2.17]}, "own_bonds_Å": {"C1–C2": 1.34, "C2–C3": 1.38, "C3–H4": 1.09, "C3–C5": 1.4, "C5–H6": 1.09, "C5–C7": 1.4}, "bader_charge_e": -1.6, "bader_charges_e": {"C1": -0.7, "C2": -0.27, "C3": 0.04, "H4": 0.06, "C5": 0.01, "H6": 0.06, "C7": -0.8}, "work_function_eV": {"clean": 5.22, "with_it": 4.69}, "d_band_centre_of_the_bonded_atoms_when_clean_eV": -1.69, "largest_move_of_a_slab_atom_Å": 0.24, "wavenumbers_cm-1": "107 222 283 353 365 397 418 452 513 548 744 755 865 973 1077 1172 1349 1380 1620 3052 3087", "poses_and_their_eV_above_it_on_the_structures_mesh": [["C to 1 Al and 2 Ir (×2); C to 1 Ir", 0.0], ["C to 1 Al and 2 Ir (×2); C to 1 Ir", 0.06], ["C to 1 Al and 2 Ir (×2); C to 1 Al and 1 Ir", 0.27], ["C to 2 Al and 1 Ir (×2); C to 1 Al and 2 Ir", 0.32]], "structure_Å": "C1 0.00 0.00 1.27; C2 -1.03 -0.55 1.92; C3 -1.77 -1.05 2.98; H4 -1.50 -0.86 4.02; C5 -2.87 -1.84 2.59; H6 -3.50 -2.35 3.32; C7 -3.12 -1.98 1.22; Al(s) 1.17 -1.12 0.10; Ir(s) -1.66 -1.00 -0.05; Ir(s) -0.02 1.48 -0.16; Al(s) -4.36 -0.87 0.07; Ir(s) -3.24 -3.45 -0.17"}, "run_times": ["a search for a fragment's poses with the learned potential PET-MAD (71 atoms): 356 s on 16 vCPUs (AMD EPYC).", "relaxations with a learned potential, and not DFT (71 atoms): 17 s on one shared H100.", "rev-vdW-DF2 relaxation of a slab, 6 runs (64 to 71 atoms): 18 to 105 s each on 16 vCPUs (AMD EPYC, Intel Xeon).", "rev-vdW-DF2 single point on a slab, with a search for lower electronic states, 3 runs (64 to 71 atoms): 18 to 261 s each on 16 vCPUs (AMD EPYC, Intel Xeon).", "r²SCAN+rVV10 single point on a slab, with a search for lower electronic states, 2 runs (64 to 71 atoms): 67 to 1,378 s each on 16 vCPUs (AMD EPYC, Intel Xeon).", "optB88-vdW single point on a slab, with a search for lower electronic states, 2 runs (64 to 71 atoms): 24 to 25 s each on 16 vCPUs (AMD EPYC).", "RPBE single point on a slab, with a search for lower electronic states, 2 runs (64 to 71 atoms): 18 to 23 s each on 16 vCPUs (AMD EPYC).", "rev-vdW-DF2 force constants of an adsorbate by finite differences in the DFT code, 2 runs (71 atoms): 153 to 528 s each on 16 vCPUs (AMD EPYC, Intel Xeon)."]}